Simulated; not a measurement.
{"formula": "Y2Pt3AlSi4", "space_group": "P-4m2", "property": "orbital make-up of the electronic states", "method": {"name": "r²SCAN, with Löwdin's projections of the states", "program": "our DFT code", "known_error": "In our tests on 61 crystals, our DFT code and VASP agreed within 0.05 eV on a centre and 1 point on a share nine times in ten, but another choice of orbitals often changes a share by 10 to 60% of itself, and typically moves a centre by 0.1 eV, or by 0.3 for an early metal's d and 0.7 for a metal's p."}, "notes": ["Our DFT code projects the states on free atoms' orbitals, made orthogonal by Löwdin's method, and our own script averages over energy, so counts and shares are approximate.", "A shell's centre is the mean energy of the middle 80% of its filled states, over all its element's atoms, and its marks are the means around their 10% and 90% points. Its count includes its share of the bonds, so a formally empty shell has one too.", "Energies are from the Fermi level, and states are counted down to −12 eV, or −17 for Y 4d, Al 3p and Si 3p. A shell may have gaps between its marks, so its centre is a mean and needn't be a level. Weight in a distant band can pull a mark far out, and the centre too.", "Densities of states are of both spins, and are converged to about 5%, except beside narrow peaks and in dips. Those at the Fermi level are averaged over about 0.1 eV, so beside a steep edge they take in its tail.", "The rest of the states lies in shells that aren't named, such as most elements' outer s, or in no orbital, as between the atoms. Most metals' empty p shells aren't projected on, so their neighbours' counts and shares take in part of that weight.", "The d shell of Y is wide enough to take in part of the neighbours' states, so its weight in the filled states and at the Fermi level can be too high.", "These states are calculated without spin–orbit coupling, which would split Pt 5d."], "values": {"filled_shells": {"Y 4d": {"electrons_per_atom": 2.2, "centre_eV": -3.01, "lower_mark_eV": -8.2, "upper_mark_eV": -0.5}, "Pt 5d": {"electrons_per_atom": 8.9, "centre_eV": -4.73, "lower_mark_eV": -6.8, "upper_mark_eV": -2.4}, "Al 3p": {"electrons_per_atom": 2.2, "centre_eV": -4.94, "lower_mark_eV": -9.8, "upper_mark_eV": -1.3}, "Si 3p": {"electrons_per_atom": 2.9, "centre_eV": -4.31, "lower_mark_eV": -7.9, "upper_mark_eV": -1.0}}, "states_at_the_fermi_level_per_eV_per_atom": 0.26, "mean_states_per_eV_per_atom_in_ranges_from_the_fermi_level": {"−1.5 to 0 eV": 0.38, "−0.3 to 0 eV": 0.28, "0 to 0.3 eV": 0.24, "0 to 1.5 eV": 0.23}, "shares_at_the_fermi_level_percent": {"Y 4d": 31, "Si 3p": 29, "Pt 5d": 17, "Al 3p": 5, "the rest": 18}, "states_at_the_fermi_level_per_eV_per_atom_of_its_element": {"Y 4d": 0.4, "Pt 5d": 0.15, "Al 3p": 0.13, "Si 3p": 0.19}}, "structure": {"cell": {"a": 4.05, "c": 10.463}, "sites": [["Y", "2g", 0, 0.5, 0.2494], ["Pt", "1a", 0, 0, 0], ["Pt", "2g", 0, 0.5, 0.6271], ["Al", "1b", 0.5, 0.5, 0], ["Si", "1c", 0.5, 0.5, 0.5], ["Si", "1d", 0, 0, 0.5], ["Si", "2g", 0, 0.5, 0.8548]], "relaxed_in": "r²SCAN", "starting_structure": "a calculated one from the Alexandria database"}, "ground_state": {"method": "r²SCAN", "program": "our DFT code", "energy_above_hull_meV_per_atom": 9, "magnetic_order": "none"}, "notes_on_the_results": {"notes": ["Within 1.5 eV of the Fermi level the density of states, per eV and atom and averaged over about 0.1 eV, is highest (0.52) at −1.40 eV. Within 1.5 eV of the Fermi level it is lowest (0.17) at +1.25 eV."]}, "run_times": {"this_property": ["Our DFT code, r²SCAN single point with density of states (10 atoms, 324 k-points, 1,792-point k-mesh for the density of states): 23 s on 16 vCPUs (AMD EPYC)."]}}